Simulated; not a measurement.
{"formula": "YScCSe", "space_group": "P-6m2", "property": "plasma frequency and Fermi velocity", "method": {"name": "r²SCAN", "program": "The DFT code and BoltzTraP2 26.3.1", "known_error": "In our tests on 28 metals, its plasma frequencies missed the measured ones by 13% in the median and were mostly too high, most of all in the magnets Fe and FeSn, at 1.7 and 2.6 times the measured."}, "caution": "Some of these results are doubtful; see the notes after them.", "values": {"plasma_frequency_eV": null, "rms_fermi_velocity_1e5_m_per_s": null, "resistivity_times_mean_free_path_1e-16_ohm_m2": null}, "structure": {"cell": {"a": 3.642, "c": 12.769}, "sites": [["Y", "2g", 0, 0, 0.3421], ["Sc", "2h", "1/3", "2/3", 0.1434], ["C", "2i", "2/3", "1/3", 0.2373], ["Se", "1a", 0, 0, 0], ["Se", "1d", "1/3", "2/3", 0.5]], "relaxed_in": "r²SCAN", "starting_structure": "a calculated one from the Open Quantum Materials Database"}, "ground_state": {"method": "r²SCAN", "program": "dft", "energy_above_hull_meV_per_atom": 37, "magnetic_order": "none"}, "notes_on_the_results": {"notes": ["BoltzTraP2 interpolated the bands from 325 irreducible k-points. The sums over the Fermi surface are at 300 K, without spin–orbit coupling. The plasma frequency is Drude's, unscreened. All electrons are taken to have one mean free path λ, which isn't calculated. Correlations that make electrons heavier are left out. The figures below failed a check, so they are only a guide, and aren't given as values.", "The plasma frequency is 0.32 eV in the ab plane and 0.24 along c, with a root mean square of 0.30. The root-mean-square velocity is 2.24 × 10⁵ m/s. On their own k-mesh, these sums have 0.012 states per eV and atom at the Fermi level.", "The resistivity times λ is 1200 × 10⁻¹⁶ Ω m² in the ab plane and 1800 along c, with a harmonic mean of 1400. A product of over 999 isn't given as a value, since it is only rough, and the k-mesh's noise can make it far too low.", "With under 0.02 states per eV and atom at the Fermi level the sums are unsure, since the k-meshes may miss or misjudge such small pockets of carriers. The valence and conduction bands overlap by next to nothing, if at all, so the number of carriers depends strongly on the temperature.", "The remaining notes are on the crystal's structure and ground state.", "The ground state's bands, in r²SCAN, touch or overlap only slightly, and that functional can close a real gap."]}, "run_times": {"this_property": ["r²SCAN single point with band energies, 2 runs (8 atoms, 363 k-points): 19 s (bands at 63 k-points) and 27 s (bands at 148 k-points) on 4 vCPUs (Intel Xeon).", "r²SCAN single point with band energies, 3 runs (8 atoms, 363 k-points): from 6 s (bands at 320 k-points) to 16 s (bands at 325 k-points) on 16 vCPUs, summing to 38 s.", "BoltzTraP2, band interpolation and Boltzmann transport, 3 runs (8 atoms, 4 bands): from 3 s (63 irreducible k-points) to 4 s (148 irreducible k-points) on 4 vCPUs (AMD EPYC), summing to 10 s.", "Together these used 14 vCPU-minutes."]}}